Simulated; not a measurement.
{"subject": "Diffusion of one Ir adatom on Ta(110) under 3% of biaxial tension", "series": ["Adatoms on Ta(110) under 3% of biaxial tension, in which the adatom changes", "Ir adatoms on Ta(110), under strain, in which the biaxial strain changes"], "substrate": "The cell has Ta₆₄ and one adatom, in 11.75 × 11.75 Å at 109°, and is 22.5 Å high. It was cut from the bcc crystal (a = 3.294 Å in r²SCAN+rVV10), with close-packed rows along x, and its lowest 32 atoms are held. The clean slab was relaxed in each semilocal method, also from one random shake, which found nothing lower by over 0.02 eV. No other reconstruction was tried, whatever the real face does.", "method": {"r²SCAN+rVV10": "Plane-wave PAW in the DFT code, with a cutoff of 570 eV (the middle of a smooth one), 3 × 3 k-points centred on Γ, Gaussian smearing of 0.15 eV extrapolated to zero, and a dipole correction. Sites and saddles were run without spin, unless a test of each found a lower magnetic state. Each site and saddle is converged to 0.03 eV/Å on DFT's own forces, and each saddle's DFT curvature along its path is negative or nearly zero, unless a doubt says otherwise. Forces had an SCF tolerance of 1e-6 eV an atom, which is looser than the default. Each energy had the default, and the program's search for lower electronic states.", "PBEsol": "Converged in the same way at its own lattice constant (-0.4%), with a cutoff of 420 eV. Its points began at r²SCAN+rVV10's, and it had no search of its own for other sites or paths.", "RPBE": "Converged in the same way at its own lattice constant (+1.4%), with a cutoff of 420 eV. Its points began at r²SCAN+rVV10's, and it had no search of its own for other sites or paths.", "search": "The learned potential PET-MAD-S v1.6.0 and then PET-OMAD-S v1.0.0, corrected to this case's 14 r²SCAN+rVV10 points, proposed the structures. From 7 unlike places it found 1 site and traced 2 paths between sites, and 1 exchange with one surface atom, of which DFT followed the lowest if it came within about 0.6 eV of the hops. Every energy here is DFT's, but which sites a saddle joins, and the stability of each point in other directions, rest on that corrected potential. An exchange that DFT didn't follow can still end far below the adatom's lowest site.", "left_out": "The energies have no zero-point or thermal part, and no spin–orbit coupling. The cell is neutral, and the surface has no defects but those named."}, "known_errors": ["No measurement on a strained, capped, alloyed or partly covered metal was compared. Against 87 measured barriers on flat faces, mostly of metals, r²SCAN+rVV10's median error is 26% (0.08 eV), more often too high than too low, which misses our mark of 20%. Between cases that share an adatom or a substrate and differ by over 0.1 eV, it has the right order in 169 of 186 pairs, with a mean error of 47% of the mean difference. The measurements have errors too, and those of different laboratories sometimes differ severalfold. On the 67 that all three have, the median errors are 25% in r²SCAN+rVV10, 26% in PBEsol and 19% in RPBE.", "Against 26 measured adsorption energies of metal atoms, nearly all on metals, r²SCAN+rVV10's median error is 26% (0.53 eV; always guessing the measured median gives 15%), and it binds too strongly in 21. That misses our mark of 10%.", "A harder search from other starts, begun on another potential, was made for 24 random cases of this sort. It changed none of 31 barriers by over 0.03 eV, and 2 more had a value in only one of the searches. Rearranged structures are only met by chance, and it met one over 0.1 eV below the usual search's lowest in 1 of those cases. In one its lowest site was 1.6 eV (20%) higher.", "In 15 random cases on flat metals, two more layers with a finer k-mesh and more vacuum changed barriers by a mean of 0.01 eV (2% of their mean size) and at most 0.03 eV, and adsorption energies by a mean of 0.04 eV (1% or less of their mean size) and at most 0.14 eV. In 1 case the larger cell gave no barrier. In one more the two cells' lowest sites were unlike structures, 2.8 eV apart.", "In 11 random cases on flat metals, a wider cell changed barriers by a mean of 0.01 eV (3% of their mean size) and at most 0.07 eV, and adsorption energies by a mean of 0.04 eV (1% of their mean size) and at most 0.11 eV. In one more the two cells' lowest sites were unlike structures, 1.1 eV apart."], "meanings": "An adsorption energy is from the clean slab and the free atom, and is negative where the atom binds. A barrier for hopping is the highest saddle on the lowest route that was found from the adatom's lowest site to a copy of it, less that site's energy. A structure counts as rearranged, and not as a site, if an atom of the slab has left its place, or if the adatom lies over 2 Å below where it would touch the slab from above (by covalent radii).", "energies_eV": {"barrier for hopping, in the easiest direction": {"r²SCAN+rVV10": 0.837, "PBEsol": 0.861, "RPBE": 0.784}, "adsorption energy": {"r²SCAN+rVV10": -8.425, "PBEsol": -8.99, "RPBE": -7.609}}, "agreement_between_methods": ["The barrier for hopping spans 0.077 eV among these 3 methods, or 9% of their mean size.", "The adsorption energy spans 1.381 eV among these 3 methods, or 17% of their mean size.", "They agree on the sign of each energy that more than one of them gives."], "rates_per_second": {"about": "At 25, 100, 250 and 400 °C, for crossing one copy of that saddle from the site that its barrier counts from, by transition-state theory with no tunnelling or recrossing. Every method takes r²SCAN+rVV10's prefactors, which treat the adatom alone, on a held slab, as a quantum harmonic oscillator. The prefactors haven't been checked against measurements, and an error of 0.1 eV in a barrier changes a rate 49-fold at 25 °C and 5.6-fold at 400 °C.", "hopping, in the easiest direction": {"prefactor": "1.1e12, 1.1e12, 1.1e12, 1.1e12 (from vibrations of 1.2, 3.5 and 4.9 THz at the site, and 3.4 and 5.2 THz across the saddle)", "r²SCAN+rVV10": "7.9e-3, 5.5e0, 9.7e3, 6.1e5", "PBEsol": "3.1e-3, 2.6e0, 5.7e3, 4.0e5", "RPBE": "6.3e-2, 2.9e1, 3.1e4, 1.5e6", "fastest_over_slowest": "20, 11, 5.5, 3.8"}}, "routes_in_r²SCAN+rVV10": {"barrier for hopping, in the easiest direction": "Routes of this height span the whole plane. On the corrected potential one of them has 1 move, of 2.9 Å, and advances by (-2.9, 0.0) Å."}, "sites_and_saddles_in_r²SCAN+rVV10": {"lowest site": {"place": "a long bridge (the lattice's own site)", "nearest_neighbours_A": "2 Ta at 2.46, 1 Ta at 2.80, 1 Ta at 2.81", "height_over_the_clean_slab's_outermost_atom_A": 1.68, "most_displaced_atom_of_the_slab": "Ta, by 0.13 Å", "adatom's_Bader_charge_e": -1.25, "adatom's_Hirshfeld_moment_muB": 0.0, "change_in_the_work_function_eV": -0.16, "atoms_around_the_adatom_A": "Ir 0.00 0.00 0.00; Ta -1.02 -1.46 -1.70; Ta 1.03 1.45 -1.70; Ta -1.89 1.34 -1.57; Ta 1.90 -1.34 -1.57; Ta 0.00 0.00 -3.87"}, "saddle of the hop": {"energy_over_the_lowest_site_eV": 0.837, "place": "a short bridge", "nearest_neighbours_A": "2 Ta at 2.41", "height_over_the_clean_slab's_outermost_atom_A": 1.78, "most_displaced_atom_of_the_slab": "Ta, by 0.24 Å", "adatom's_Bader_charge_e": -1.18, "adatom's_Hirshfeld_moment_muB": 0.0, "change_in_the_work_function_eV": -0.19, "adatom's_rough_share_of_the_motion_along_the_path": 0.85, "atoms_around_the_adatom_A": "Ir 0.00 0.00 0.00; Ta -0.60 1.48 -1.80; Ta 0.60 -1.49 -1.80; Ta 2.29 1.27 -1.65; Ta -2.29 -1.27 -1.64; Ta -3.53 1.41 -1.76; Ta 3.53 -1.41 -1.76; Ta -1.48 -0.02 -3.95; Ta 1.48 0.02 -3.95"}}, "clean_surface": {"work_function_eV": {"r²SCAN+rVV10": 4.86, "PBEsol": 4.77, "RPBE": 4.53}, "top_layer's_d_band_centre_from_the_Fermi_level_eV": {"r²SCAN+rVV10": {"Ta": 1.22}}}, "free_atom": {"moment_muB": {"r²SCAN+rVV10": 3.0, "PBEsol": 3.0, "RPBE": 3.0}}, "run_times": ["r²SCAN+rVV10 relaxation of a bulk metal in the DFT code (1 atoms): 12 s on 8 vCPUs (AMD EPYC).", "r²SCAN+rVV10 relaxation of a clean slab (64 atoms): 2,975 s on 16 vCPUs (AMD EPYC).", "search for sites and paths on the learned potential PET-MAD-S v1.6.0 (65 atoms): 77 s on 8 vCPUs (Intel Xeon).", "r²SCAN+rVV10 single points that steer the search in the DFT code, 4 runs (65 atoms): 13 to 41 s each on one H100.", "r²SCAN+rVV10 single points that steer the search in the DFT code (65 atoms): 393 s on 16 vCPUs (AMD EPYC).", "search for sites and paths on the learned potential PET-OMAD-S v1.0.0, corrected to the DFT points so far, 2 runs (65 atoms): 107 to 138 s each on 8 vCPUs (Intel Xeon).", "r²SCAN+rVV10 points that settle a minimum, and its search for lower states, in the DFT code (65 atoms): 146 s on one H100.", "r²SCAN+rVV10 points that settle a saddle, and its search for lower states, in the DFT code (65 atoms): 336 s on one H100.", "r²SCAN+rVV10 single point of a clean slab, with the search for lower states, in the DFT code (64 atoms): 5,290 s on 16 vCPUs (Intel Xeon).", "r²SCAN+rVV10 states of a free atom in the DFT code (1 atoms): 242 s on 8 vCPUs (AMD EPYC).", "r²SCAN+rVV10 single points for the adatom's vibrations in the DFT code, 2 runs (65 atoms): 34 to 37 s each on one H100.", "PBEsol relaxation of a bulk metal in the DFT code (1 atoms): 8 s on 8 vCPUs (AMD EPYC).", "PBEsol relaxation of a clean slab, 2 runs (64 atoms): 25 to 682 s each on 16 vCPUs (AMD EPYC, Intel Xeon).", "PBEsol single point of a clean slab, with the search for lower states, in the DFT code (64 atoms): 554 s on 16 vCPUs (AMD EPYC).", "PBEsol states of a free atom in the DFT code (1 atoms): 30 s on 8 vCPUs (AMD EPYC).", "PBEsol points that settle a minimum, and its search for lower states, in the DFT code (65 atoms): 41 s on one H100.", "PBEsol points that settle a saddle, and its search for lower states, in the DFT code (65 atoms): 49 s on one H100.", "RPBE relaxation of a bulk metal in the DFT code (1 atoms): 9 s on 8 vCPUs (AMD EPYC).", "RPBE relaxation of a clean slab, 2 runs (64 atoms): 85 to 643 s each on 16 vCPUs (AMD EPYC, Intel Xeon).", "RPBE single point of a clean slab, with the search for lower states, in the DFT code (64 atoms): 611 s on 16 vCPUs (AMD EPYC).", "RPBE states of a free atom in the DFT code (1 atoms): 49 s on 8 vCPUs (AMD EPYC).", "RPBE points that settle a minimum, and its search for lower states, in the DFT code (65 atoms): 49 s on one H100.", "RPBE points that settle a saddle, and its search for lower states, in the DFT code (65 atoms): 42 s on one H100."]}